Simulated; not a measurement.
{"formula": "Ca3GaAlGe2", "space_group": "Imm2", "property": "optical response and colour of a metal", "method": {"name": "r²SCAN", "program": "dft", "known_error": "In our tests on 21 metals, its reflectance near 633 nm missed the measured one by 4 percentage points in the median, but by 19 to 28 in copper, TiN and AuAl₂, and in an earlier test by 38 in VN."}, "notes": ["The spectrum is that of independent particles, without local fields or spin–orbit coupling. The free electrons' damping isn't calculated, but taken as 0.1 eV. The transitions between bands are smeared by 0.1 eV, and their lifetimes, which would smooth peaks and dips, are left out.", "A reflectance is a flat surface's at normal incidence, and the colour is that of its mirror reflection in daylight. They and ε are means over polarisations. The film is free-standing and has that mean ε, and the sunlight is AM1.5G. The sphere is far smaller than the wavelength, and a value for a range is a mean over photon energy.", "The lowest plasmon is taken as the first energy at which ε₁ rises through zero with an ε₂ under 2, or under 5 if that zero is sharp. The strongest peak of energy loss can lie far higher."], "values": {"unscreened_plasma_energy_of_free_electrons_eV": 2.66, "least_unscreened_plasma_energy_over_polarisations_eV": 1.07, "polarisation_of_plasmon_and_onset": "along a", "lowest_plasmon_eV": 0.73, "interband_onset_eV": 0.75, "width_of_clear_window_above_plasmon_eV": 0.01, "reflectance_percent": {"450 nm": 45, "550 nm": 44, "633 nm": 43, "650 nm": 42}, "permittivity_at_633_nm": {"ε1": 14, "ε2": 14}, "interband_ε2": {"0.5 eV": 2.9, "0.75 eV": 5.4, "1 eV": 10, "1.25 eV": 12, "1.5 eV": 8.5, "2 eV": 15, "3 eV": 15, "5 eV": 6.4}, "colour_CIELAB": {"L*": 72, "a*": 0, "b*": -2, "C*": 2}, "sunlight_absorbed_by_an_opaque_piece_percent": 58, "daylight_through_a_10_nm_film_percent": 26, "width_of_hyperbolic_range_eV": 0.36, "absorption_of_a_small_sphere_in_water_um2_per_um3": {"400 to 700 nm": 11, "700 to 1350 nm": 5.1}, "mean_interband_ε2_from_800_to_2500_nm": 8.4}, "structure": {"cell": {"a": 4.092, "b": 4.54, "c": 18.354}, "sites": [["Ca", "2a", 0, 0, 0], ["Ca", "2a", 0, 0, 0.3693], ["Ca", "2b", 0, 0.5, 0.6803], ["Ga", "2b", 0, 0.5, 0.1171], ["Al", "2b", 0, 0.5, 0.2505], ["Ge", "2a", 0, 0, 0.5385], ["Ge", "2a", 0, 0, 0.8284]], "relaxed_in": "r²SCAN", "starting_structure": "a calculated one from the Open Quantum Materials Database"}, "ground_state": {"method": "r²SCAN", "program": "dft", "energy_above_hull_meV_per_atom": 0, "magnetic_order": "none"}, "notes_on_the_results": {"notes": ["The free electrons' plasma energy is 2.66 eV (3.2 along a, 3.1 along b and 1.1 along c). The plasmon is given for light polarised along a, where the crystal conducts best. With the transitions between bands, the lowest plasmon lies at 0.73 eV, where that polarisation's ε₁ rises through zero and ε₂, with the free electrons' part, is 3.5. With such a loss a zero counts only if its width is under a fifth of its energy, and this one's width is 0.12 eV, which depends on the assumed damping. By axis, the lowest plasmons are: 0.73 eV along a, none under 8 eV (a zero at 1.07 eV is too damped) along b and none under 8 eV (a zero at 0.20 eV is too damped) along c.", "Up to 8 eV, the mean ε₂ of the transitions between bands has local peaks of 12 at 1.2 eV and 19 at 2.5 eV. For light polarised along a, the ε₂ of the transitions between bands first reaches 1 at 0.75 eV. It stays under 1 from the plasmon up to 0.75 eV, which is a clear window of 0.01 eV, less than the transitions are smeared by.", "At 633 nm, by axis, ε is 17 + 19i along a, 12 + 8.7i along b and 15 + 14i along c. Depending on the polarisation, it reflects 48% along a, 37% along b and 43% along c, a contrast of 11 points.", "Between 0.5 and 5 eV, a small sphere of it in water absorbs with its most prominent peak at 0.99 eV, where its cross-section for each volume is 8.0 μm² per μm³ and ε is −1.9 + 4.6i for the polarisation that absorbs most. By 5 eV that cross-section has risen further, to 82. The sphere's plasmon needs ε₁ near −3.5 and a small ε₂.", "From 0.3 eV, the lowest energy that is looked at, to 0.66 eV the crystal is hyperbolic: ε₁ is negative for one polarisation and positive for another, and in both larger in size than ε₂. The loss matters least at 0.43 eV, where ε is −35 + 12i along a, −31 + 15i along b and 20 + 2.0i along c. Its upper end is set by the negative ε₁, and just beyond it ε is −4.0 + 4.0i along a."]}, "run_times": {"this_property": ["r²SCAN single point with independent-particle optics (7 atoms, 392 k-points, 196-point k-mesh for the optics, 101 bands, k·p interpolation between the k-points): 59 s on 4 vCPUs (AMD EPYC)."]}}